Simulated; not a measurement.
{"formula": "V9S8", "space_group": "P1", "property": "surface energy and band edges", "of": {"face": "(0 0 1)", "terminations": ["V2S2, with S at 0.81 Å beneath it as cut", "V2S2, with 2 S at 0.92 Å beneath it as cut"]}, "method": {"name": "r²SCAN on a slab, with HSE06 for the band edges that are marked so", "program": "dft", "known_error": "Magnets with a gap are untested, and on ten faces of other crystals ionisation energies were on average 0.8 eV too low in r²SCAN and 0.4 eV off in HSE06, and up to 1.7 and 1.1 too low."}, "notes": ["Those differ slightly, which adds to the error of any difference between the runs, and can by itself fail a check.", "The slab was started in the crystal's magnetic order, and no other was tried at the face.", "The band edges given are the crystal's own.", "The surface stress is rough: in our test on one face of a metal, it went from 0.8 to 1.9 N/m with the mesh and the thickness.", "The moments are sizes, for each element's outermost atoms, however deep those lie. Each is within a sphere whose radius is about 0.4 of its atom's shortest bond, so a change in that bond at the face changes the value by that alone.", "The cut breaks 9.3 V–S (2.37 to 2.41 Å) bonds per nm², besides 9.3 V–V (3.05 to 3.14 Å) contacts, for the two new faces together.", "The slab's two sides differ, so its energy and stress are their means, and any pair of numbers is in the order of the terminations.", "The slab's atoms weren't shaken in DFT, so any distortion that orders the orbitals at the face may have been missed. In our tests with a U on six faces whose ions have a choice of orbitals, shaking lowered two surface energies, by 12 and 23%.", "The slab is bare and stoichiometric. A learned potential (PET-OMat) chose its cut and starting positions, from which r²SCAN relaxed it, with its middle held. A reconstruction may have been missed.", "The remaining notes are on the crystal's structure and ground state.", "r²SCAN can choose the wrong magnetic order, or give one to a crystal that really has none."], "caution": "Some of these results are doubtful; see the notes after them.", "values": {"mean_surface_energy_J_per_m2": 0.67, "ionisation_energy_eV": [4.03, 4.32], "electron_affinity_eV": [3.85, 4.15], "ionisation_energy_hse06_eV": [4.61, 4.75], "electron_affinity_hse06_eV": [3.79, 3.94], "work_function_eV": [4.0, 4.29], "mean_tensile_surface_stress_averaged_over_directions_N_per_m": -0.4, "outer_atoms_move_out_from_slab_middle_A": [{"S": 0.0, "V": -0.18}, {"V": -0.15, "S": 0.05}], "moment_within_spheres_of_topmost_atoms_μB": [{"V": 1.89}, {"V": 1.83}], "their_moment_within_spheres_in_the_crystal_μB": [{"V": 1.59}, {"V": 1.71}]}, "structure": {"cell": {"a": 6.93, "b": 6.479, "c": 6.722, "alpha": 87.77, "beta": 75.42, "gamma": 73.97}, "sites": [["V", "1a", 0, 0, 0], ["V", "1a", 0.0323, 0.6401, 0.2368], ["V", "1a", 0.1411, 0.8185, 0.6022], ["V", "1a", 0.1812, 0.4468, 0.8467], ["V", "1a", 0.368, 0.7227, 0.9215], ["V", "1a", 0.4922, 1.0349, 0.006], ["V", "1a", 0.5357, 0.6429, 0.2444], ["V", "1a", 0.6436, 0.8129, 0.6068], ["V", "1a", 0.8158, 0.7219, 0.9168], ["S", "1a", 0.2119, 0.9256, 0.2532], ["S", "1a", 0.3024, 0.0659, 0.7354], ["S", "1a", 0.3701, 0.4041, 0.1237], ["S", "1a", 0.4626, 0.537, 0.59], ["S", "1a", 0.7017, 0.931, 0.2573], ["S", "1a", 0.7951, 0.0646, 0.7405], ["S", "1a", 0.8755, 0.3964, 0.1113], ["S", "1a", 0.9711, 0.5392, 0.5873]], "relaxed_in": "r²SCAN", "starting_structure": "a guess, made by putting other elements into another crystal's structure, and relaxing or resizing it with learned potentials", "slab": {"atoms": 102, "thickness_A": 19.5, "surface_cell": {"a": 6.93, "b": 12.9, "gamma": 74.9}}}, "ground_state": {"method": "r²SCAN", "program": "dft", "energy_above_hull_meV_per_atom": 137, "magnetic_order": "antiferromagnetic"}, "notes_on_the_results": {"notes": ["The slab has next to no gap. That may be because its faces have states of their own or charge passes between them, but also because its d or f electrons have filled other orbitals than in the crystal, so all its values are doubtful.", "HSE06 was run on a mesh that is coarse for a slab with no gap, so its band edges are less sure.", "The remaining notes are on the crystal's structure and ground state.", "The crystal's relaxation moved far from the starting structure.", "Calculated moments can open a gap as narrow as this crystal's in one that is really a metal, as r²SCAN's do in TaSe₂, though a real gap may also be wider."]}, "run_times": {"this_property": ["The learned potential PET-OMat, first guess at the structure, which DFT may not use (34 atoms): 10 s on 4 vCPUs (Intel Xeon).", "The learned potential PET-OMat, screening and relaxations of candidate slabs, 3 runs: from 1.9 min (at most 96 atoms, 1 face) to 4.4 min (at most 200 atoms, 11 faces) on 16 vCPUs (AMD EPYC), summing to 8.4 min.", "r²SCAN single point, 9 runs (spin-polarised): from 38 s (68 atoms, 6 k-points, cell with vacuum) to 9.0 min (68 atoms, 40 k-points, cell with vacuum) on 16 vCPUs (AMD EPYC), summing to 30 min.", "r²SCAN single point, 5 runs (spin-polarised): from 4.4 min (34 atoms, 440 k-points) to 8.4 min (102 atoms, 40 k-points, cell with vacuum) on 32 vCPUs (AMD EPYC), summing to 27 min.", "r²SCAN relaxation in a fixed cell, 6 runs (spin-polarised, cell with vacuum): from 80 s (68 atoms, 8 k-points, 6 steps) to 9.9 min (102 atoms, 18 k-points, 6 steps) on 16 vCPUs (AMD EPYC), summing to 27 min.", "HSE06 single point with band energies, 2 runs (34 atoms, 18 k-points, spin-polarised): 2.4 min (bands at 7 k-points) and 2.6 min (bands at 5 k-points) on 32 vCPUs (AMD EPYC).", "PBEsol+U single point, 2 runs (34 atoms, 8 k-points, spin-polarised): 43 to 59 s each on 4 vCPUs (AMD EPYC).", "PBEsol+U search for the lowest filling of the orbitals (34 atoms, 8 k-points, spin-polarised, light settings): 1.7 min on 4 vCPUs (AMD EPYC).", "HSE06 single point with band energies (34 atoms, 18 k-points, bands at 5 k-points, spin-polarised): 20 min on 32 vCPUs (AMD EPYC).", "r²SCAN single point with band energies, 2 runs (34 atoms, bands at 1 k-point, spin-polarised): 24 s (18 k-points) and 49 s (45 k-points) on 16 vCPUs (AMD EPYC).", "r²SCAN single point with band energies (102 atoms, 40 k-points, bands at 17 k-points, spin-polarised, cell with vacuum): 11 min on 32 vCPUs (AMD EPYC).", "HSE06 single point, with its SCF unconverged, 2 runs (68 atoms, 6 k-points, spin-polarised, cell with vacuum): 15 to 17 min each on 32 vCPUs (AMD EPYC).", "HSE06 single point, 2 runs (68 atoms, 6 k-points, spin-polarised, cell with vacuum): 5.6 to 6.6 h each on 32 vCPUs (AMD EPYC).", "Together these used 457 vCPU-hours.", "These runs were for 2 cuts of its faces together."]}}